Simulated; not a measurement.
{"series": "The ions of MoOClX, in the gas", "what_changes": "the ligand X", "about": "These values are gathered from the members' own records, and the series may have further members that aren't given here. A pair of members is compared in the methods that have both. The methods disagree on it if two put it in opposite orders, each by more than any stated margin, and it's otherwise too close to tell if one is within that margin. Signs are counted likewise. A percentage is null where the mean size is within the margin. Agreement between methods doesn't show that they're right.", "quantities": [{"quantity": "the vertical ionisation energy, in eV", "methods_and_checks": ["Single points in PySCF, in a triple-zeta basis with diffuse functions (quadruple zeta for CCSD(T)), on ωB97X-D3(BJ) structures, with a shared spin–orbit shift and, unless the value is vertical, zero-point energy. A member may never have been made. The check that follows covers only the members that are marked as within it. On 24 measured vertical ionisation energies of transition metals' compounds (d⁰ and d¹⁰ halides and oxides, metallocenes and two carbonyls), ωB97M-V is off by a mean of 0.22 eV (2.3%), which passes the limit of 5% that was set beforehand, as do its trends."], "members": [{"member": "Mo(O)HCl (X = H)", "ωB97M-V": 9.71, "PBE0-D3(BJ)": 9.7, "r²SCAN-D4": 9.56, "B2GP-PLYP-D3(BJ)": 9.6, "CCSD(T)": 9.68}, {"member": "Mo(O)MeCl (X = Me)", "ωB97M-V": 9.23, "PBE0-D3(BJ)": 9.2, "r²SCAN-D4": 9.04, "B2GP-PLYP-D3(BJ)": 9.12, "CCSD(T)": 9.22}, {"member": "Mo(O)EtCl (X = Et)", "note": "Mo(O)EtCl has 1 further Mo–C contact at a bonding distance (2.31 Å) and 1 further Mo–H contact at a bonding distance (1.81 Å). The methods disagree on the spin of Mo(O)EtCl: the triplet is lower in PBE0-D3(BJ) and r²SCAN-D4, by up to 0.09 eV. The relaxed Mo(O)EtCl is taken as the singlet in every method.", "ωB97M-V": 7.76, "PBE0-D3(BJ)": 7.55, "r²SCAN-D4": 7.37, "B2GP-PLYP-D3(BJ)": 7.53, "CCSD(T)": 7.67}, {"member": "MoOFCl (X = F)", "ωB97M-V": 9.86, "PBE0-D3(BJ)": 9.78, "r²SCAN-D4": 9.48, "B2GP-PLYP-D3(BJ)": 9.57, "CCSD(T)": 9.65}, {"member": "MoOClBr (X = Br)", "ωB97M-V": 9.53, "PBE0-D3(BJ)": 9.36, "r²SCAN-D4": 9.06, "B2GP-PLYP-D3(BJ)": 9.11, "CCSD(T)": 9.24}, {"member": "MoOClI (X = I)", "note": "In ωB97M-V, MoOClI⁺ at the neutral's structure is a mixture of spins (⟨S²⟩ is 0.94, against 0.75 for a pure doublet), and no energy is corrected for that.", "ωB97M-V": 9.24, "PBE0-D3(BJ)": 9.03, "r²SCAN-D4": 8.75, "B2GP-PLYP-D3(BJ)": 9.07, "CCSD(T)": 8.93}, {"member": "MoOCl(NH2) (X = NH2, amido)", "note": "In the reference determinant of B2GP-PLYP-D3(BJ), MoOCl(NH2)⁺ at the neutral's structure is a mixture of spins (⟨S²⟩ is 1.21, against 0.75 for a pure doublet), which makes B2GP-PLYP-D3(BJ) less sure. The singlet of MoOCl(NH2) lies too close to its triplet to be sure of its spin.", "ωB97M-V": 8.56, "PBE0-D3(BJ)": 8.45, "r²SCAN-D4": 8.19, "B2GP-PLYP-D3(BJ)": 8.52, "CCSD(T)": 8.31}, {"member": "MoOCl(NMe2) (X = NMe2, dimethylamido)", "note": "In the reference determinant of CCSD(T), MoOCl(NMe2)⁺ at the neutral's structure is a mixture of spins (⟨S²⟩ is 1.17, against 0.75 for a pure doublet), which makes CCSD(T) and B2GP-PLYP-D3(BJ) less sure. The singlet of MoOCl(NMe2) lies too close to its triplet to be sure of its spin.", "ωB97M-V": 7.9, "PBE0-D3(BJ)": 7.76, "r²SCAN-D4": 7.52, "B2GP-PLYP-D3(BJ)": 7.96, "CCSD(T)": 7.72}, {"member": "MoOCl(NEtMe) (X = NEtMe, ethylmethylamido)", "note": "In ωB97M-V, MoOCl(NEtMe)⁺ at the neutral's structure is a mixture of spins (⟨S²⟩ is 0.90, against 0.75 for a pure doublet), and no energy is corrected for that. The singlet of MoOCl(NEtMe) lies too close to its triplet to be sure of its spin.", "ωB97M-V": 7.85, "PBE0-D3(BJ)": 7.7, "r²SCAN-D4": 7.46, "B2GP-PLYP-D3(BJ)": 7.92, "CCSD(T)": 7.68}, {"member": "MoOCl(NEt2) (X = NEt2, diethylamido)", "note": "In ωB97M-V, MoOCl(NEt2)⁺ at the neutral's structure is a mixture of spins (⟨S²⟩ is 1.03, against 0.75 for a pure doublet), and no energy is corrected for that. The singlet of MoOCl(NEt2) lies too close to its triplet to be sure of its spin.", "ωB97M-V": 7.92, "PBE0-D3(BJ)": 7.78, "r²SCAN-D4": 7.56, "B2GP-PLYP-D3(BJ)": 8.03}, {"member": "MoOCl(OH) (X = OH, hydroxo)", "ωB97M-V": 9.1, "PBE0-D3(BJ)": 9.0, "r²SCAN-D4": 8.7, "B2GP-PLYP-D3(BJ)": 8.75, "CCSD(T)": 8.86}, {"member": "MoOCl(OMe) (X = OMe, methoxo)", "ωB97M-V": 8.73, "PBE0-D3(BJ)": 8.59, "r²SCAN-D4": 8.29, "B2GP-PLYP-D3(BJ)": 8.33, "CCSD(T)": 8.46}, {"member": "MoOCl(OEt) (X = OEt, ethoxo)", "ωB97M-V": 8.61, "PBE0-D3(BJ)": 8.46, "r²SCAN-D4": 8.15, "B2GP-PLYP-D3(BJ)": 8.21, "CCSD(T)": 8.33}, {"member": "MoOCl(OiPr) (X = OiPr, isopropoxo)", "ωB97M-V": 8.54, "PBE0-D3(BJ)": 8.39, "r²SCAN-D4": 8.09, "B2GP-PLYP-D3(BJ)": 8.13, "CCSD(T)": 8.26}, {"member": "MoOCl(OtBu) (X = OtBu, tert-butoxo)", "ωB97M-V": 8.47, "PBE0-D3(BJ)": 8.31, "r²SCAN-D4": 8.0, "B2GP-PLYP-D3(BJ)": 8.05}], "agreement": {"margin": 0.05, "all methods": {"on_each_member's_sign": {"agree": 15, "disagree": 0}, "on_each_pair's_order": {"agree": 92, "disagree": 2, "too_close_to_tell": 11}}, "PBE0-D3(BJ) against ωB97M-V": {"on_each_member's_sign": {"agree": 15, "disagree": 0}, "on_each_pair's_order": {"agree": 99, "disagree": 0, "too_close_to_tell": 6}, "mean_difference": -0.13, "mean_absolute_difference_as_percent_of_the_mean_size": 1.5, "mean_absolute_difference_in_changes_between_members_as_percent_of_their_mean_size": 7.7}, "r²SCAN-D4 against ωB97M-V": {"on_each_member's_sign": {"agree": 15, "disagree": 0}, "on_each_pair's_order": {"agree": 97, "disagree": 1, "too_close_to_tell": 7}, "mean_difference": -0.386, "mean_absolute_difference_as_percent_of_the_mean_size": 4.4, "mean_absolute_difference_in_changes_between_members_as_percent_of_their_mean_size": 12.4}, "B2GP-PLYP-D3(BJ) against ωB97M-V": {"on_each_member's_sign": {"agree": 15, "disagree": 0}, "on_each_pair's_order": {"agree": 95, "disagree": 1, "too_close_to_tell": 9}, "mean_difference": -0.207, "mean_absolute_difference_as_percent_of_the_mean_size": 2.7, "mean_absolute_difference_in_changes_between_members_as_percent_of_their_mean_size": 27.8}, "CCSD(T) against ωB97M-V": {"on_each_member's_sign": {"agree": 13, "disagree": 0}, "on_each_pair's_order": {"agree": 70, "disagree": 0, "too_close_to_tell": 8}, "mean_difference": -0.201, "mean_absolute_difference_as_percent_of_the_mean_size": 2.3, "mean_absolute_difference_in_changes_between_members_as_percent_of_their_mean_size": 13.6}}}, {"quantity": "the adiabatic ionisation energy, in eV", "methods_and_checks": ["Single points in PySCF, in a triple-zeta basis with diffuse functions (quadruple zeta for CCSD(T)), on ωB97X-D3(BJ) structures, with a shared spin–orbit shift and, unless the value is vertical, zero-point energy. A member may never have been made. Each ion has the lowest form that any start reached. Other isomers weren't searched for, and may lie lower. The check that follows covers only the members that are marked as within it. On 23 measured adiabatic ionisation energies of transition metals' compounds (small oxides, carbonyls, Cp compounds and three monofluorides), ωB97M-V is off by a mean of 0.22 eV (2.9%), which passes the limit of 5% that was set beforehand, as do its trends."], "members": [{"member": "Mo(O)HCl (X = H)", "note": "Mo(O)HCl⁺ has 1 stretched or broken Mo–H bond (2.65 Å) and 1 new O–H contact at a bonding distance (0.97 Å). So this value isn't comparable with an intact ion's.", "ωB97M-V": 8.47, "PBE0-D3(BJ)": 8.41, "r²SCAN-D4": 8.53, "B2GP-PLYP-D3(BJ)": 8.72, "CCSD(T)": 8.68}, {"member": "Mo(O)MeCl (X = Me)", "ωB97M-V": 8.47, "PBE0-D3(BJ)": 8.38, "r²SCAN-D4": 8.2, "B2GP-PLYP-D3(BJ)": 8.22, "CCSD(T)": 8.39}, {"member": "Mo(O)EtCl (X = Et)", "note": "Mo(O)EtCl has 1 further Mo–C contact at a bonding distance (2.31 Å) and 1 further Mo–H contact at a bonding distance (1.81 Å). The methods disagree on the spin of Mo(O)EtCl: the triplet is lower in PBE0-D3(BJ) and r²SCAN-D4, by up to 0.09 eV. The relaxed Mo(O)EtCl is taken as the singlet in every method.", "ωB97M-V": 7.6, "PBE0-D3(BJ)": 7.39, "r²SCAN-D4": 7.25, "B2GP-PLYP-D3(BJ)": 7.4, "CCSD(T)": 7.55}, {"member": "MoOFCl (X = F)", "ωB97M-V": 9.48, "PBE0-D3(BJ)": 9.39, "r²SCAN-D4": 9.15, "B2GP-PLYP-D3(BJ)": 9.23, "CCSD(T)": 9.38}, {"member": "MoOClBr (X = Br)", "ωB97M-V": 9.24, "PBE0-D3(BJ)": 9.08, "r²SCAN-D4": 8.84, "B2GP-PLYP-D3(BJ)": 8.86, "CCSD(T)": 9.07}, {"member": "MoOClI (X = I)", "ωB97M-V": 9.08, "PBE0-D3(BJ)": 8.88, "r²SCAN-D4": 8.65, "B2GP-PLYP-D3(BJ)": 8.62, "CCSD(T)": 8.83}, {"member": "MoOCl(NH2) (X = NH2, amido)", "note": "The singlet of MoOCl(NH2) lies too close to its triplet to be sure of its spin.", "ωB97M-V": 8.16, "PBE0-D3(BJ)": 8.06, "r²SCAN-D4": 7.86, "B2GP-PLYP-D3(BJ)": 7.9, "CCSD(T)": 7.98}, {"member": "MoOCl(NMe2) (X = NMe2, dimethylamido)", "note": "The singlet of MoOCl(NMe2) lies too close to its triplet to be sure of its spin. In the reference determinant of B2GP-PLYP-D3(BJ), MoOCl(NMe2)⁺ is a mixture of spins (⟨S²⟩ is 1.09, against 0.75 for a pure doublet), which makes B2GP-PLYP-D3(BJ) less sure.", "ωB97M-V": 7.49, "PBE0-D3(BJ)": 7.37, "r²SCAN-D4": 7.18, "B2GP-PLYP-D3(BJ)": 7.42, "CCSD(T)": 7.27}, {"member": "MoOCl(NEtMe) (X = NEtMe, ethylmethylamido)", "note": "The singlet of MoOCl(NEtMe) lies too close to its triplet to be sure of its spin. In the reference determinant of B2GP-PLYP-D3(BJ), MoOCl(NEtMe)⁺ is a mixture of spins (⟨S²⟩ is 1.13, against 0.75 for a pure doublet), which makes B2GP-PLYP-D3(BJ) less sure.", "ωB97M-V": 7.43, "PBE0-D3(BJ)": 7.3, "r²SCAN-D4": 7.11, "B2GP-PLYP-D3(BJ)": 7.39, "CCSD(T)": 7.21}, {"member": "MoOCl(NEt2) (X = NEt2, diethylamido)", "note": "The singlet of MoOCl(NEt2) lies too close to its triplet to be sure of its spin. In the reference determinant of B2GP-PLYP-D3(BJ), MoOCl(NEt2)⁺ is a mixture of spins (⟨S²⟩ is 1.09, against 0.75 for a pure doublet), which makes B2GP-PLYP-D3(BJ) less sure.", "ωB97M-V": 7.36, "PBE0-D3(BJ)": 7.23, "r²SCAN-D4": 7.02, "B2GP-PLYP-D3(BJ)": 7.28}, {"member": "MoOCl(OH) (X = OH, hydroxo)", "ωB97M-V": 8.73, "PBE0-D3(BJ)": 8.63, "r²SCAN-D4": 8.41, "B2GP-PLYP-D3(BJ)": 8.45, "CCSD(T)": 8.6}, {"member": "MoOCl(OMe) (X = OMe, methoxo)", "ωB97M-V": 8.3, "PBE0-D3(BJ)": 8.19, "r²SCAN-D4": 7.96, "B2GP-PLYP-D3(BJ)": 7.96, "CCSD(T)": 8.13}, {"member": "MoOCl(OEt) (X = OEt, ethoxo)", "ωB97M-V": 8.18, "PBE0-D3(BJ)": 8.06, "r²SCAN-D4": 7.82, "B2GP-PLYP-D3(BJ)": 7.83, "CCSD(T)": 8.01}, {"member": "MoOCl(OiPr) (X = OiPr, isopropoxo)", "ωB97M-V": 8.09, "PBE0-D3(BJ)": 7.95, "r²SCAN-D4": 7.71, "B2GP-PLYP-D3(BJ)": 7.72, "CCSD(T)": 7.91}, {"member": "MoOCl(OtBu) (X = OtBu, tert-butoxo)", "ωB97M-V": 7.99, "PBE0-D3(BJ)": 7.86, "r²SCAN-D4": 7.61, "B2GP-PLYP-D3(BJ)": 7.62}], "agreement": {"margin": 0.05, "all methods": {"on_each_member's_sign": {"agree": 15, "disagree": 0}, "on_each_pair's_order": {"agree": 98, "disagree": 2, "too_close_to_tell": 5}}, "PBE0-D3(BJ) against ωB97M-V": {"on_each_member's_sign": {"agree": 15, "disagree": 0}, "on_each_pair's_order": {"agree": 102, "disagree": 0, "too_close_to_tell": 3}, "mean_difference": -0.126, "mean_absolute_difference_as_percent_of_the_mean_size": 1.5, "mean_absolute_difference_in_changes_between_members_as_percent_of_their_mean_size": 5.8}, "r²SCAN-D4 against ωB97M-V": {"on_each_member's_sign": {"agree": 15, "disagree": 0}, "on_each_pair's_order": {"agree": 102, "disagree": 1, "too_close_to_tell": 2}, "mean_difference": -0.318, "mean_absolute_difference_as_percent_of_the_mean_size": 3.9, "mean_absolute_difference_in_changes_between_members_as_percent_of_their_mean_size": 12.5}, "B2GP-PLYP-D3(BJ) against ωB97M-V": {"on_each_member's_sign": {"agree": 15, "disagree": 0}, "on_each_pair's_order": {"agree": 98, "disagree": 2, "too_close_to_tell": 5}, "mean_difference": -0.23, "mean_absolute_difference_as_percent_of_the_mean_size": 3.2, "mean_absolute_difference_in_changes_between_members_as_percent_of_their_mean_size": 25.5}, "CCSD(T) against ωB97M-V": {"on_each_member's_sign": {"agree": 13, "disagree": 0}, "on_each_pair's_order": {"agree": 75, "disagree": 1, "too_close_to_tell": 2}, "mean_difference": -0.132, "mean_absolute_difference_as_percent_of_the_mean_size": 2.0, "mean_absolute_difference_in_changes_between_members_as_percent_of_their_mean_size": 15.1}}}, {"quantity": "the adiabatic electron affinity, in eV", "methods_and_checks": ["Single points in PySCF, in a triple-zeta basis with diffuse functions (quadruple zeta for CCSD(T)), on ωB97X-D3(BJ) structures, with a shared spin–orbit shift and, unless the value is vertical, zero-point energy. A member may never have been made. Each ion has the lowest form that any start reached. Other isomers weren't searched for, and may lie lower. The check that follows covers only the members that are marked as within it. On 36 measured adiabatic electron affinities of transition metals' compounds (mostly oxides and carbonyls, with only two halides), ωB97M-V is off by a mean of 0.20 eV (9.8%), which passes the limit of 12% that was set beforehand, as do its trends."], "members": [{"member": "Mo(O)HCl (X = H)", "ωB97M-V": 1.79, "PBE0-D3(BJ)": 1.58, "r²SCAN-D4": 1.54, "B2GP-PLYP-D3(BJ)": 1.67, "CCSD(T)": 1.75}, {"member": "Mo(O)MeCl (X = Me)", "ωB97M-V": 1.64, "PBE0-D3(BJ)": 1.41, "r²SCAN-D4": 1.38, "B2GP-PLYP-D3(BJ)": 1.55, "CCSD(T)": 1.63}, {"member": "Mo(O)EtCl (X = Et)", "note": "Mo(O)EtCl has 1 further Mo–C contact at a bonding distance (2.31 Å) and 1 further Mo–H contact at a bonding distance (1.81 Å). Mo(O)EtCl⁻ has 1 stretched or broken C–H bond (2.64 Å). So this value isn't comparable with an intact ion's. The methods disagree on the spin of Mo(O)EtCl: the triplet is lower in PBE0-D3(BJ) and r²SCAN-D4, by up to 0.09 eV. The relaxed Mo(O)EtCl is taken as the singlet in every method.", "ωB97M-V": 2.44, "PBE0-D3(BJ)": 2.44, "r²SCAN-D4": 2.52, "B2GP-PLYP-D3(BJ)": 2.38, "CCSD(T)": 2.41}, {"member": "MoOFCl (X = F)", "ωB97M-V": 1.97, "PBE0-D3(BJ)": 1.76, "r²SCAN-D4": 1.72, "B2GP-PLYP-D3(BJ)": 1.87, "CCSD(T)": 1.94}, {"member": "MoOClBr (X = Br)", "ωB97M-V": 2.25, "PBE0-D3(BJ)": 2.0, "r²SCAN-D4": 1.93, "B2GP-PLYP-D3(BJ)": 2.1, "CCSD(T)": 2.19}, {"member": "MoOClI (X = I)", "ωB97M-V": 2.35, "PBE0-D3(BJ)": 2.08, "r²SCAN-D4": 2.0, "B2GP-PLYP-D3(BJ)": 2.16, "CCSD(T)": 2.26}, {"member": "MoOCl(NH2) (X = NH2, amido)", "note": "The singlet of MoOCl(NH2) lies too close to its triplet to be sure of its spin.", "ωB97M-V": 1.57, "PBE0-D3(BJ)": 1.37, "r²SCAN-D4": 1.35, "B2GP-PLYP-D3(BJ)": 1.51, "CCSD(T)": 1.61}, {"member": "MoOCl(NMe2) (X = NMe2, dimethylamido)", "note": "The singlet of MoOCl(NMe2) lies too close to its triplet to be sure of its spin.", "ωB97M-V": 1.45, "PBE0-D3(BJ)": 1.23, "r²SCAN-D4": 1.2, "B2GP-PLYP-D3(BJ)": 1.32, "CCSD(T)": 1.43}, {"member": "MoOCl(NEtMe) (X = NEtMe, ethylmethylamido)", "note": "The singlet of MoOCl(NEtMe) lies too close to its triplet to be sure of its spin.", "ωB97M-V": 1.41, "PBE0-D3(BJ)": 1.18, "r²SCAN-D4": 1.14, "B2GP-PLYP-D3(BJ)": 1.25, "CCSD(T)": 1.37}, {"member": "MoOCl(NEt2) (X = NEt2, diethylamido)", "note": "The singlet of MoOCl(NEt2) lies too close to its triplet to be sure of its spin.", "ωB97M-V": 1.41, "PBE0-D3(BJ)": 1.18, "r²SCAN-D4": 1.15, "B2GP-PLYP-D3(BJ)": 1.27}, {"member": "MoOCl(OH) (X = OH, hydroxo)", "ωB97M-V": 1.69, "PBE0-D3(BJ)": 1.51, "r²SCAN-D4": 1.49, "B2GP-PLYP-D3(BJ)": 1.62, "CCSD(T)": 1.71}, {"member": "MoOCl(OMe) (X = OMe, methoxo)", "ωB97M-V": 1.59, "PBE0-D3(BJ)": 1.38, "r²SCAN-D4": 1.35, "B2GP-PLYP-D3(BJ)": 1.47, "CCSD(T)": 1.57}, {"member": "MoOCl(OEt) (X = OEt, ethoxo)", "ωB97M-V": 1.59, "PBE0-D3(BJ)": 1.38, "r²SCAN-D4": 1.35, "B2GP-PLYP-D3(BJ)": 1.47, "CCSD(T)": 1.57}, {"member": "MoOCl(OiPr) (X = OiPr, isopropoxo)", "ωB97M-V": 1.59, "PBE0-D3(BJ)": 1.38, "r²SCAN-D4": 1.34, "B2GP-PLYP-D3(BJ)": 1.46, "CCSD(T)": 1.57}, {"member": "MoOCl(OtBu) (X = OtBu, tert-butoxo)", "ωB97M-V": 1.6, "PBE0-D3(BJ)": 1.38, "r²SCAN-D4": 1.35, "B2GP-PLYP-D3(BJ)": 1.46}], "agreement": {"margin": 0.05, "all methods": {"on_each_member's_sign": {"agree": 15, "disagree": 0}, "on_each_pair's_order": {"agree": 85, "disagree": 0, "too_close_to_tell": 20}}, "PBE0-D3(BJ) against ωB97M-V": {"on_each_member's_sign": {"agree": 15, "disagree": 0}, "on_each_pair's_order": {"agree": 86, "disagree": 0, "too_close_to_tell": 19}, "mean_difference": -0.205, "mean_absolute_difference_as_percent_of_the_mean_size": 11.7, "mean_absolute_difference_in_changes_between_members_as_percent_of_their_mean_size": 13.6}, "r²SCAN-D4 against ωB97M-V": {"on_each_member's_sign": {"agree": 15, "disagree": 0}, "on_each_pair's_order": {"agree": 85, "disagree": 0, "too_close_to_tell": 20}, "mean_difference": -0.235, "mean_absolute_difference_as_percent_of_the_mean_size": 14.0, "mean_absolute_difference_in_changes_between_members_as_percent_of_their_mean_size": 21.3}, "B2GP-PLYP-D3(BJ) against ωB97M-V": {"on_each_member's_sign": {"agree": 15, "disagree": 0}, "on_each_pair's_order": {"agree": 85, "disagree": 0, "too_close_to_tell": 20}, "mean_difference": -0.119, "mean_absolute_difference_as_percent_of_the_mean_size": 6.8, "mean_absolute_difference_in_changes_between_members_as_percent_of_their_mean_size": 11.7}, "CCSD(T) against ωB97M-V": {"on_each_member's_sign": {"agree": 13, "disagree": 0}, "on_each_pair's_order": {"agree": 65, "disagree": 0, "too_close_to_tell": 13}, "mean_difference": -0.0246, "mean_absolute_difference_as_percent_of_the_mean_size": 1.9, "mean_absolute_difference_in_changes_between_members_as_percent_of_their_mean_size": 9.2}}}, {"quantity": "the peak of the total cross section for ionisation by electrons, in Å²", "methods_and_checks": ["The binary-encounter-Bethe (BEB) model, on PySCF's Hartree–Fock orbitals with its threshold moved to DFT's ionisation energy, or on G₀W₀'s levels from ωB97X-D3(BJ). Both have core potentials beyond Ne. On 1 measured peak cross section of a transition metal's compound, BEB on Hartree–Fock's levels is off by 0.30 Å² (2.0%), but that is too few to judge."], "members": [{"member": "Mo(O)HCl (X = H)", "BEB on Hartree–Fock's levels": 8.77, "BEB on G₀W₀'s levels": 10.1}, {"member": "Mo(O)MeCl (X = Me)", "BEB on Hartree–Fock's levels": 11.3, "BEB on G₀W₀'s levels": 13.2}, {"member": "Mo(O)EtCl (X = Et)", "note": "Mo(O)EtCl has 1 further Mo–C contact at a bonding distance (2.31 Å) and 1 further Mo–H contact at a bonding distance (1.81 Å). The methods disagree on the spin of Mo(O)EtCl: the triplet is lower in PBE0-D3(BJ) and r²SCAN-D4, by up to 0.09 eV. The relaxed Mo(O)EtCl is taken as the singlet in every method.", "BEB on Hartree–Fock's levels": 14.4, "BEB on G₀W₀'s levels": 16.4}, {"member": "MoOFCl (X = F)", "BEB on Hartree–Fock's levels": 8.86, "BEB on G₀W₀'s levels": 10.4}, {"member": "MoOClBr (X = Br)", "BEB on Hartree–Fock's levels": 11.8, "BEB on G₀W₀'s levels": 13.6}, {"member": "MoOClI (X = I)", "BEB on Hartree–Fock's levels": 12.9, "BEB on G₀W₀'s levels": 14.8}, {"member": "MoOCl(NH2) (X = NH2, amido)", "note": "The singlet of MoOCl(NH2) lies too close to its triplet to be sure of its spin.", "BEB on Hartree–Fock's levels": 10.9, "BEB on G₀W₀'s levels": 12.9}, {"member": "MoOCl(NMe2) (X = NMe2, dimethylamido)", "note": "The singlet of MoOCl(NMe2) lies too close to its triplet to be sure of its spin.", "BEB on Hartree–Fock's levels": 15.7, "BEB on G₀W₀'s levels": 18.5}, {"member": "MoOCl(NEtMe) (X = NEtMe, ethylmethylamido)", "note": "The singlet of MoOCl(NEtMe) lies too close to its triplet to be sure of its spin.", "BEB on Hartree–Fock's levels": 18.1, "BEB on G₀W₀'s levels": 21.3}, {"member": "MoOCl(NEt2) (X = NEt2, diethylamido)", "note": "The singlet of MoOCl(NEt2) lies too close to its triplet to be sure of its spin.", "BEB on Hartree–Fock's levels": 20.6, "BEB on G₀W₀'s levels": 24.2}, {"member": "MoOCl(OH) (X = OH, hydroxo)", "BEB on Hartree–Fock's levels": 10.0, "BEB on G₀W₀'s levels": 11.8}, {"member": "MoOCl(OMe) (X = OMe, methoxo)", "BEB on Hartree–Fock's levels": 12.4, "BEB on G₀W₀'s levels": 14.6}, {"member": "MoOCl(OEt) (X = OEt, ethoxo)", "BEB on Hartree–Fock's levels": 14.7, "BEB on G₀W₀'s levels": 17.2}, {"member": "MoOCl(OiPr) (X = OiPr, isopropoxo)", "BEB on Hartree–Fock's levels": 17.1, "BEB on G₀W₀'s levels": 19.9}, {"member": "MoOCl(OtBu) (X = OtBu, tert-butoxo)", "BEB on Hartree–Fock's levels": 19.4, "BEB on G₀W₀'s levels": 22.7}], "agreement": {"BEB on G₀W₀'s levels against BEB on Hartree–Fock's levels": {"on_each_member's_sign": {"agree": 15, "disagree": 0}, "on_each_pair's_order": {"agree": 105, "disagree": 0}, "mean_difference": 2.31, "mean_absolute_difference_as_percent_of_the_mean_size": 16.8, "mean_absolute_difference_in_changes_between_members_as_percent_of_their_mean_size": 17.9}}}, {"quantity": "the mean static electronic polarisability, in Å³", "methods_and_checks": ["ωB97M-V without its VV10 term, in PySCF, with all electrons in x2c-TZVPPall and diffuse functions. The polarisability is the electronic part alone, from the dipole in small static fields. The check that follows covers only the members that are marked as within it. On 16 measured polarisabilities (of hydrides, halides, three metallocenes and OsO4), ωB97M-V is off by a mean of 0.31 Å³ (3.6%), which passes the limit of 6% that was set beforehand, as do its trends."], "members": [{"member": "Mo(O)HCl (X = H)", "ωB97M-V": 8.65}, {"member": "Mo(O)MeCl (X = Me)", "ωB97M-V": 10.5}, {"member": "Mo(O)EtCl (X = Et)", "note": "Mo(O)EtCl has 1 further Mo–C contact at a bonding distance (2.31 Å) and 1 further Mo–H contact at a bonding distance (1.81 Å). The methods disagree on the spin of Mo(O)EtCl: the triplet is lower in PBE0-D3(BJ) and r²SCAN-D4, by up to 0.09 eV. The relaxed Mo(O)EtCl is taken as the singlet in every method.", "ωB97M-V": 12.2}, {"member": "MoOFCl (X = F)", "ωB97M-V": 7.98}, {"member": "MoOClBr (X = Br)", "ωB97M-V": 11.5}, {"member": "MoOClI (X = I)", "ωB97M-V": 13.6}, {"member": "MoOCl(NH2) (X = NH2, amido)", "note": "The singlet of MoOCl(NH2) lies too close to its triplet to be sure of its spin.", "ωB97M-V": 9.97}, {"member": "MoOCl(NMe2) (X = NMe2, dimethylamido)", "note": "The singlet of MoOCl(NMe2) lies too close to its triplet to be sure of its spin.", "ωB97M-V": 14.1}, {"member": "MoOCl(NEtMe) (X = NEtMe, ethylmethylamido)", "note": "The singlet of MoOCl(NEtMe) lies too close to its triplet to be sure of its spin.", "ωB97M-V": 15.8}, {"member": "MoOCl(NEt2) (X = NEt2, diethylamido)", "note": "The singlet of MoOCl(NEt2) lies too close to its triplet to be sure of its spin.", "ωB97M-V": 17.4}, {"member": "MoOCl(OH) (X = OH, hydroxo)", "ωB97M-V": 8.91}, {"member": "MoOCl(OMe) (X = OMe, methoxo)", "ωB97M-V": 11.2}, {"member": "MoOCl(OEt) (X = OEt, ethoxo)", "ωB97M-V": 12.9}, {"member": "MoOCl(OiPr) (X = OiPr, isopropoxo)", "ωB97M-V": 14.7}, {"member": "MoOCl(OtBu) (X = OtBu, tert-butoxo)", "ωB97M-V": 16.6}]}]}